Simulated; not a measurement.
{"formula": "Tl2FeTiO6", "space_group": "R3", "property": "relaxed structure and formation energy", "method": {"name": "r²SCAN+U (U = 2.5 eV on Fe and 1.4 eV on Ti)", "program": "our DFT code", "known_error": "On oxides and halides with a U in our tests, it missed measured formation enthalpies by 0.03 eV per atom and volumes by 1% on average. Its competing phases and elements may have used any of our builds. Put on one zero, their energies agreed within 0.13 meV per atom in nine of ten, but about one magnetic run in fifty ended in another state."}, "notes": ["DFT took every step of the relaxation. No distortion of lower symmetry was looked for, except any that an order of spins or orbitals brings, so the crystal may be unstable against one.", "The values with spin–orbit coupling rest on a further run, with no atom moved and the spins started along c. All the others leave it out. In our tests on six compounds, our DFT code and VASP differed by 0.01 eV per atom on average in the coupling's effect on the formation energy.", "The hull is built from a list of measured and predicted phases of these elements, in the same method. Most of those were relaxed by a learned potential and then loosely by DFT, which in a few left the potential's cell as it was.", "The energies of the metals with a U, and of O₂, F₂ and Cl₂, each have a shift that is fitted to measured formation enthalpies.", "The states at the Fermi level are averaged over about 0.1 eV.", "A label such as Tl1 counts that element's sites, in the structure's order.", "The formation energy is relative to hcp Tl, Fe's fitted energy, Ti's fitted energy and O₂'s fitted energy.", "Our list of phases has no other structure of this formula, so none was compared.", "r²SCAN+U can choose the wrong magnetic order, or give one to a crystal that really has none."], "caution": "Some of these results are doubtful; see the notes after them.", "structure": {"cell": {"a": 5.471, "c": 13.814}, "sites": [["Tl", "3a", 0, 0, 0], ["Tl", "3a", 0, 0, 0.4952], ["Fe", "3a", 0, 0, 0.2341], ["Ti", "3a", 0, 0, 0.7372], ["O", "9b", 0.0669, 0.7234, 0.3079], ["O", "9b", 0.0979, 0.3358, 0.8057]], "relaxed_in": "r²SCAN+U (U = 2.5 eV on Fe and 1.4 eV on Ti)", "before_relaxation": {"source": "a calculated one from the Alexandria database", "space_group": "R3", "cell": {"a": 5.526, "c": 14.027}, "sites": [["Tl", "3a", 0, 0, 0], ["Tl", "3a", 0, 0, 0.4971], ["Fe", "3a", 0, 0, 0.2334], ["Ti", "3a", 0, 0, 0.7379], ["O", "9b", 0.0673, 0.7245, 0.3071], ["O", "9b", 0.0999, 0.335, 0.8047]]}}, "values": {"formation_energy_eV_per_atom": -1.685, "energy_above_hull_meV_per_atom": 128, "band_gap_eV": 0.0, "states_at_fermi_level_per_eV_per_atom": 0.14, "unenhanced_sommerfeld_coefficient_mJ_per_K2_per_mol_of_atoms": 0.32, "density_g_per_cm3": 8.47, "volume_Å3_per_atom": 11.93, "magnetic_order": "antiferromagnetic", "kind_of_order_is_decided_in_this_method": true, "net_moment_μB_per_formula_unit": 0.0, "formation_energy_with_spin_orbit_eV_per_atom": -1.662, "band_gap_with_spin_orbit_eV": 0.0, "states_at_fermi_level_with_spin_orbit_per_eV_per_atom": 0.14, "dimensions_of_bonding": 3, "is_polar": true, "nearest_neighbours_Å": {"Ti–O": 1.89, "Fe–O": 2.0, "Tl–O": 2.19}, "neighbours": {"Tl1": "6 O (3 at 2.19 and 3 at 2.51 Å)", "Tl2": "6 O (3 at 2.37 and 3 at 2.60 Å) [6 more O at 3.11 to 3.13 Å]", "Fe": "6 O (3 at 2.00 and 3 at 2.08 Å) [FeO₆ octahedron, angles 84 to 96°]", "Ti": "6 O (3 at 1.89 and 3 at 2.10 Å) [TiO₆ octahedron, uneven bonds, angles 85 to 97°]", "O1": "1 Fe at 2.00 Å, 1 Ti at 2.10 Å and 2 Tl at 2.19 and 2.60 Å", "O2": "1 Ti at 1.89 Å, 1 Fe at 2.08 Å (Ti–O–Fe 156°) and 2 Tl at 2.37 and 2.51 Å"}, "shortest_distances_of_other_pairs_Å": {"Tl–Fe": 3.23, "Tl–Ti": 3.31, "Tl–Tl": 3.87, "Fe–Ti": 3.88}, "lowest_mixture_of_other_formulas": [{"formula": "Tl2TiO5", "space_group": "Pnma", "share_of_atoms": 0.6, "formation_energy_eV_per_atom": -1.792, "structure_is_from": "Alexandria"}, {"formula": "Fe2O3", "space_group": "R-3c", "share_of_atoms": 0.25, "formation_energy_eV_per_atom": -1.703, "structure_is_from": "the Materials Project"}, {"formula": "Tl2TiO3", "space_group": "Pnma", "share_of_atoms": 0.15, "formation_energy_eV_per_atom": -2.081, "structure_is_from": "the Materials Project"}], "energy_above_that_mixture_meV_per_atom": 128}, "notes_on_the_results": {"notes": ["Through its 6 O, Tl1 shares a face with 1 Fe, edges with 3 Ti, and corners with 6 Tl (Tl–O–Tl 105 to 111°) and 3 Fe. Through its 6 O, Tl2 shares a face with 1 Ti, edges with 3 Fe, and corners with 6 Tl (Tl–O–Tl 105 to 111°) and 3 Ti. Through its 6 O, Fe shares a face with 1 Tl, edges with 3 Tl, and corners with 3 Tl and 6 Ti. Through its 6 O, Ti shares a face with 1 Tl, edges with 3 Tl, and corners with 3 Tl and 6 Fe.", "Started from a learned potential's guess instead, DFT relaxes the crystal into another form, which isn't clearly lower.", "Occupations of the d shells' natural orbitals, out of 1 for each spin, with U = 2.5 eV on Fe and 1.4 eV on Ti: Fe, majority 1.00 × 3, 0.99 × 2 and minority 0.24 × 2, 0.10 × 3; Ti, majority 0.28 × 2, 0.18 × 2, 0.16 and minority 0.29 × 2, 0.16 × 3.", "The electrons with a U may settle in several states, and this is the lowest that a search found in this cell.", "It has no gap, as the valence and conduction bands overlap, by at least 0.29 eV.", "With spin–orbit coupling it has no gap, as the valence and conduction bands overlap by at least 0.35 eV. Without it there is none, as they overlap by at least 0.29 eV. The two overlaps come from different k-points, so a change in them needn't all be the coupling's.", "The crystal comes out as a metal with its U, which suits insulators: a U favours moments, and an order of charges or orbitals that would open a gap can be missed."]}, "run_times": {"relaxation_and_ground_state": ["The learned potential PET-OMat, first guess at the structure, which DFT may not use (10 atoms): 13 s on 4 vCPUs (Intel Xeon).", "Our DFT code, r²SCAN+U single point (10 atoms, 98 k-points, spin-polarised): 34 s on 4 vCPUs (Intel Xeon).", "Our DFT code, r²SCAN+U search for the lowest filling of the orbitals, 5 runs (spin-polarised, light settings): from 9 s to 5.3 min (both of those: 10 atoms, 25 k-points) on 4 vCPUs (Intel Xeon), summing to 11 min.", "Our DFT code, r²SCAN+U single point, 18 runs: from 14 s (10 atoms, 162 k-points, light settings) to 80 s (10 atoms, 100 k-points, spin-polarised) on 4 vCPUs (Intel Xeon), summing to 10 min.", "Our DFT code, r²SCAN+U single point, 25 runs (spin-polarised): from 12 s (20 atoms, 81 k-points, light settings) to 3.2 min (40 atoms, 48 k-points, light settings) on 16 vCPUs (Intel Xeon), summing to 24 min.", "Our DFT code, r²SCAN+U relaxation, 7 runs (10 atoms, spin-polarised): from 20 s (5×5×5 k-mesh, 8 steps) to 5.3 min (9×9×9 k-mesh, 4 steps) on 16 vCPUs (Intel Xeon), summing to 21 min.", "Our DFT code, r²SCAN+U single point with band energies, 2 runs (20 atoms, 400 k-points, spin-polarised): 41 s (bands at 18 k-points) and 93 s (bands at 148 k-points) on 16 vCPUs (Intel Xeon).", "Our DFT code, r²SCAN+U single point with density of states (20 atoms, 81 k-points, 648-point k-mesh for the density of states, spin-polarised): 37 s on 16 vCPUs (Intel Xeon).", "Our DFT code, r²SCAN+U+SOC single point with density of states (20 atoms, 81 k-points, 648-point k-mesh for the density of states): 90 s on 16 vCPUs (Intel Xeon).", "Our DFT code, r²SCAN+U+SOC single point with band energies (20 atoms, 81 k-points, bands at 11 k-points): 54 s on 16 vCPUs (Intel Xeon).", "Together these used 15 vCPU-hours."]}}